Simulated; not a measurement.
{"formula": "LaHfSbO6", "space_group": "P-31c", "property": "orbital make-up of the electronic states", "method": {"name": "r²SCAN, with Löwdin's projections of the states", "program": "our DFT code", "known_error": "In our tests on 61 crystals, our DFT code and VASP agreed within 0.05 eV on a centre and 1 point on a share nine times in ten, but another choice of orbitals often changes a share by 10 to 60% of itself, and typically moves a centre by 0.1 eV, or by 0.3 for an early metal's d and 0.7 for a metal's p."}, "notes": ["Our DFT code projects the states on free atoms' orbitals, made orthogonal by Löwdin's method, and our own script averages over energy, so counts and shares are approximate.", "A shell's centre is the mean energy of the middle 80% of its filled states, over all its element's atoms, and its marks are the means around their 10% and 90% points. Its count includes its share of the bonds, so a formally empty shell has one too.", "What a shell has below the lowest energy that is counted, as in the 2s bands of N, O and F, is left out, so its count can be short.", "Energies are from the valence-band top, and states are counted down to −12 eV, or −17 for Sb 5s. A shell may have gaps between its marks, so its centre is a mean and needn't be a level. Weight in a distant band can pull a mark far out, and the centre too.", "The shares of the highest filled and the lowest empty state are means over any states that are degenerate with them. Those within 0.3 eV can differ, since a flatter band nearby can outweigh that state.", "The rest of the states lies in shells that aren't named, such as most elements' outer s, or in no orbital, as between the atoms. At the lowest empty state it is so large that the named shells are a poor description. Most metals' empty p shells aren't projected on, so their neighbours' counts and shares take in part of that weight.", "The d shell of La is wide enough to take in part of the neighbours' states, so its weight in the filled states can be too high.", "The f shell of La is empty in the free atom, so its count is mixed in from other states, and its weight in the filled states depends much on the projection.", "r²SCAN puts the empty f levels of La too low, so their share of the lowest empty states can be too high.", "These states are calculated without spin–orbit coupling, which would split Hf 5d and Sb 5p.", "The remaining notes are on the crystal's structure and ground state.", "The gap in r²SCAN is typically 20 to 30% too narrow, by our tests."], "values": {"filled_shells": {"La 5d": {"electrons_per_atom": 1.0, "centre_eV": -2.27, "lower_mark_eV": -4.4, "upper_mark_eV": -0.7}, "La 4f": {"electrons_per_atom": 0.2, "centre_eV": -1.23, "lower_mark_eV": -3.4, "upper_mark_eV": -0.3}, "Hf 5d": {"electrons_per_atom": 1.6, "centre_eV": -2.64, "lower_mark_eV": -4.5, "upper_mark_eV": -1.0}, "Sb 5s": {"electrons_per_atom": 0.7, "centre_eV": -7.04, "lower_mark_eV": -7.9, "upper_mark_eV": -6.4}, "Sb 5p": {"electrons_per_atom": 1.0, "centre_eV": -4.02, "lower_mark_eV": -4.3, "upper_mark_eV": -2.9}, "O 2p": {"electrons_per_atom": 4.9, "centre_eV": -1.69, "lower_mark_eV": -4.2, "upper_mark_eV": -0.3}}, "shares_within_0.3_eV_of_the_valence_band_top_percent": {"O 2p": 95, "La 5d": 1, "Hf 5d": 1, "La 4f": 1, "the rest": 2}, "shares_within_0.3_eV_of_the_conduction_band_bottom_percent": {"Sb 5s": 27, "Hf 5d": 22, "O 2p": 18, "La 4f": 6, "La 5d": 1, "the rest": 27}, "shares_of_the_highest_filled_state_percent": {"O 2p": 96, "La 4f": 1, "the rest": 3}, "shares_of_the_lowest_empty_state_percent": {"Sb 5s": 23, "Hf 5d": 16, "O 2p": 16, "La 5d": 1, "the rest": 44}}, "structure": {"cell": {"a": 5.396, "c": 10.295}, "sites": [["La", "2b", 0, 0, 0], ["Hf", "2c", "1/3", "2/3", 0.25], ["Sb", "2d", "2/3", "1/3", 0.25], ["O", "12i", 0.0134, 0.3751, 0.6424]], "relaxed_in": "r²SCAN", "starting_structure": "a calculated one from the Alexandria database"}, "ground_state": {"method": "r²SCAN", "program": "our DFT code", "energy_above_hull_meV_per_atom": 36, "magnetic_order": "none"}, "run_times": {"this_property": ["Our DFT code, r²SCAN single point with density of states (18 atoms, 108 k-points, 864-point k-mesh for the density of states): 20 s on 16 vCPUs (AMD EPYC)."]}}